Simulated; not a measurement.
{"material": "amorphous SiO₂/largely crystalline HfO₂ with an oxide layer of 75% W and 25% Y", "family": "dipole layers between amorphous silica and largely crystalline hafnia", "design": {"dopant": "Y", "codopant": "W", "share": 75}, "added_cations_1e14_per_cm2": {"W": 5.44, "Y": 1.81}, "method": "Learned potentials made this structure. NEP89 quenched the two films, and PET-MAD relaxed them, and then, with every mass set to 25 u, melted the middle of the stack at 5000 K, held it at 3200 K for 4.5 ps, cooled it to 1400 K in 9 ps and then to 100 K, and relaxed it. r²SCAN at 500 eV (PAW, Γ point, dipole correction) then relaxed it for up to 12 steps, towards 0.12 eV/Å. Atoms tagged 0 stayed where the potentials put them, and those tagged 2 moved as one body. The undoped stacks' and crystalline oxides' values were calculated beforehand in the DFT code, with the same PAW files. A threshold shift is the vacuum step of a blank, which is the same stack with a layer of HfO₂, less this stack's.", "check_against_measurements": "This method missed its check: for six elements, differences between mean shifts were 0.32 V off, where 0.25 was allowed and predicting no change gives 0.44. That supports a large change's direction, and not its size. The other quantities are unchecked. No measured shift was compared for W. Measured with Y alone, in other stacks: −0.14 V for 0.1 nm of its oxide, and −0.22 V for 0.7 nm (Zheng et al., IEEE Transactions on Electron Devices, 2022).", "limits": "There is no silicon channel, gate metal or fixed charge, and the layer was put at the interface by hand. The potentials have no explicit long-range electrostatics. PET-MAD's energies favour large dipoles more than r²SCAN's do, so it probably exaggerates differences between layers. The slab's free faces can set its gap. The melt's height is fixed by an assumed volume for each oxide, which the added thickness mostly repeats.", "note": "This is one small glass. Its step scatters from glass to glass by 0.6 to 1.2 V, depending on the layer, so only the mean of many is a prediction. A state's shares are as the DFT code divides it among the atoms, and another division would give other shares.", "zero_of_the_shifts": "The blank only adds HfO₂ to HfO₂, which should shift nothing, yet its vacuum step lies 0.26 ± 0.05 V from that of the stack with no layer, for an unknown cause. So the zero of these shifts is unsure by about that much, and those from the blank were mostly more negative than the measured ones. This layer's mean shift is negative from the blank and positive from the stack with no layer, so the calculation doesn't show which way it moves a threshold.", "threshold_shift_of_all_cells_V": {"mean": -0.235, "standard_error": 0.076, "cells": 127, "mean_from_the_stack_with_no_layer": 0.027}, "r2SCAN": {"vacuum_step_hafnia_less_silica_eV": -0.458, "slab_gap_eV": 2.978, "highest_filled_state_shares": {"O": 0.96, "Si": 0.0, "Hf": 0.04, "W": 0.0, "Y": 0.0}, "lowest_empty_state_shares": {"O": 0.37, "Si": 0.0, "Hf": 0.05, "W": 0.58, "Y": 0.01}, "threshold_shift_V": -1.545, "largest_force_left_eV_per_angstrom": 0.041, "dopants": {"W": {"effective_coordination_number": 4.42, "oxygen_bond_angstrom": 1.83, "share_of_its_oxygens_on_Si": 0.12, "share_of_its_oxygens_on_Hf": 0.5}, "Y": {"effective_coordination_number": 5.13, "oxygen_bond_angstrom": 2.203, "share_of_its_oxygens_on_Si": 0.27, "share_of_its_oxygens_on_Hf": 0.18}}, "Si_O_Si_bridges": 45, "oxygens_on_one_Si": 6, "O_O_bonds": 0}, "structure_from_the_learned_potentials": {"cell_angstrom": [10.5, 10.5, 31.0], "elements": "O O Si O Si Si Si O O O O Si O O O O O O O Si O Si O Si O Si Si O O Si O Si O O O O O Si O O Si O Si Si O O Si O O O O Si Si O O O Si O Si O O O O O O O O Si O Si Si O Hf O O Hf O Hf O O Hf O Hf O O O O O Hf Hf O O Hf O O O O Hf O O Hf O O O O O O O Hf Hf O O O O Hf O Hf O Hf Hf O O Hf Hf Hf O O Hf O O Hf O Hf O O O O Hf O Hf O O O O W O O O O O O O O W O Y O Y W W O O O O O O O O W O O W O", "tags": "01110001101101101001010101101101101111000100010111111011000110001001110122111111122221211221121121211211112212212122222112221121222221112211212111111111111111111111111111111", "positions_angstrom": [[1.367, 3.552, 9.199], [1.046, 5.262, 11.135], [6.793, 4.995, 9.73], [6.854, 5.847, 13.268], [2.68, 0.043, 7.404], [1.785, 3.06, 7.703], [7.221, 2.867, 6.088], [9.46, 8.099, 17.509], [9.002, 9.817, 11.147], [1.906, 1.447, 7.636], [4.874, 10.062, 12.8], [5.022, 8.674, 11.92], [5.672, 4.278, 8.791], [0.408, 9.223, 14.705], [4.891, 7.328, 12.784], [3.459, 10.0, 8.75], [3.212, 2.945, 14.083], [0.466, 3.497, 6.778], [2.461, 7.602, 8.73], [1.696, 2.668, 13.63], [6.526, 1.433, 5.687], [1.251, 8.439, 13.526], [8.234, 2.994, 7.44], [7.464, 9.888, 10.722], [9.153, 5.465, 6.71], [5.547, 5.929, 12.275], [8.164, 1.668, 14.014], [6.089, 9.77, 6.921], [6.758, 0.744, 11.255], [5.867, 0.882, 12.592], [8.081, 5.749, 9.029], [10.358, 8.95, 10.95], [1.628, 2.864, 11.996], [5.876, 3.805, 6.301], [1.382, 1.129, 14.074], [9.948, 7.377, 11.027], [5.948, 6.013, 10.716], [0.914, 3.68, 10.761], [10.291, 7.312, 8.023], [7.688, 7.738, 7.499], [4.943, 3.433, 7.612], [6.793, 0.812, 13.904], [8.811, 6.591, 7.831], [9.366, 3.856, 6.558], [3.839, 0.305, 6.256], [3.824, 8.564, 10.869], [5.399, 0.698, 6.653], [4.538, 4.741, 12.618], [9.867, 3.176, 10.829], [9.27, 5.207, 12.353], [2.768, 8.526, 13.951], [0.01, 6.187, 11.984], [8.694, 3.808, 11.744], [5.242, 8.067, 8.711], [7.4, 3.944, 10.794], [0.857, 3.665, 14.594], [3.756, 8.474, 9.282], [8.5, 3.417, 5.169], [6.584, 8.789, 8.088], [5.118, 2.272, 12.539], [0.727, 6.906, 13.25], [1.533, 9.385, 7.108], [3.312, 3.668, 7.401], [7.314, 9.8, 9.137], [5.538, 3.735, 14.865], [0.505, 9.265, 9.5], [5.182, 1.82, 7.843], [0.132, 0.319, 14.724], [8.221, 2.884, 12.976], [4.638, 3.427, 13.573], [1.046, 8.33, 8.287], [0.905, 9.26, 12.135], [8.451, 9.654, 24.297], [4.953, 0.59, 25.824], [6.729, 4.147, 20.246], [1.392, 4.284, 16.453], [1.484, 8.074, 18.307], [5.078, 5.422, 20.402], [4.616, 10.073, 18.386], [4.968, 9.409, 22.147], [10.323, 2.762, 21.779], [10.198, 5.522, 24.016], [1.447, 4.403, 24.301], [3.201, 0.266, 24.013], [3.199, 5.514, 24.006], [1.31, 5.33, 18.35], [10.201, 0.271, 24.004], [9.985, 9.498, 20.099], [1.36, 5.267, 20.392], [6.701, 6.99, 25.398], [1.449, 0.588, 25.825], [10.224, 6.701, 19.935], [4.992, 0.16, 20.423], [1.446, 3.03, 25.775], [1.595, 6.885, 21.55], [10.169, 4.088, 20.282], [4.946, 3.032, 25.779], [8.417, 5.406, 20.478], [3.199, 2.988, 23.819], [3.162, 9.523, 20.263], [6.678, 2.77, 21.679], [8.448, 5.842, 25.831], [6.546, 8.7, 11.364], [1.451, 4.177, 22.204], [1.426, 9.283, 22.254], [1.471, 1.777, 21.349], [10.2, 8.245, 23.818], [6.7, 8.243, 23.814], [6.714, 7.956, 21.704], [10.201, 6.992, 25.403], [4.95, 5.84, 25.82], [5.007, 4.145, 22.115], [10.201, 2.995, 23.817], [8.398, 4.151, 22.179], [3.201, 6.987, 25.394], [3.2, 8.24, 23.81], [10.202, 1.738, 25.399], [6.702, 0.271, 24.007], [6.701, 1.736, 25.402], [3.181, 2.797, 21.609], [8.648, 1.631, 21.661], [8.451, 0.589, 25.825], [1.45, 9.654, 24.296], [3.2, 1.737, 25.403], [10.295, 8.179, 21.624], [4.875, 6.873, 21.852], [8.45, 8.284, 25.771], [3.186, 8.153, 21.742], [4.949, 8.282, 25.768], [8.452, 3.03, 25.773], [4.95, 4.399, 24.3], [6.701, 5.518, 24.009], [8.45, 4.406, 24.303], [8.58, 6.902, 21.864], [6.671, 9.338, 20.218], [8.434, 9.409, 22.161], [1.452, 8.282, 25.769], [4.952, 9.653, 24.297], [4.82, 1.626, 21.886], [8.265, 0.084, 20.443], [1.452, 5.841, 25.827], [4.954, 2.721, 17.334], [6.695, 2.992, 23.822], [6.765, 6.614, 20.163], [5.076, 4.375, 16.723], [8.984, 0.909, 18.544], [2.283, 2.528, 17.256], [10.244, 0.718, 16.246], [8.154, 2.231, 15.52], [7.583, 3.169, 17.864], [6.324, 8.287, 14.997], [3.727, 7.17, 19.566], [10.239, 3.331, 17.283], [10.189, 6.524, 17.915], [2.224, 10.419, 17.867], [0.111, 9.863, 18.007], [5.104, 5.206, 18.288], [4.325, 9.281, 15.117], [8.859, 2.239, 17.234], [3.242, 8.57, 18.503], [3.2, 4.391, 20.278], [8.773, 5.545, 18.264], [6.574, 5.624, 16.222], [0.259, 5.963, 16.267], [3.416, 4.82, 16.237], [3.762, 1.705, 19.518], [3.867, 8.082, 16.895], [4.076, 0.697, 16.055], [3.496, 1.277, 17.687], [9.374, 0.66, 13.764], [8.788, 7.023, 14.971], [7.129, 6.712, 14.886], [6.646, 1.36, 20.165]]}, "structure_after_r2SCAN": {"cell_angstrom": [10.5, 10.5, 31.0], "elements": "O O Si O Si Si Si O O O O Si O O O O O O O Si O Si O Si O Si Si O O Si O Si O O O O O Si O O Si O Si Si O O Si O O O O Si Si O O O Si O Si O O O O O O O O Si O Si Si O Hf O O Hf O Hf O O Hf O Hf O O O O O Hf Hf O O Hf O O O O Hf O O Hf O O O O O O O Hf Hf O O O O Hf O Hf O Hf Hf O O Hf Hf Hf O O Hf O O Hf O Hf O O O O Hf O Hf O O O O W O O O O O O O O W O Y O Y W W O O O O O O O O W O O W O", "tags": "01110001101101101001010101101101101111000100010111111011000110001001110122111111122221211221121121211211112212212122222112221121222221112211212111111111111111111111111111111", "positions_angstrom": [[1.367, 3.552, 9.199], [1.091, 5.237, 11.139], [6.805, 4.979, 9.741], [6.894, 5.802, 13.241], [2.68, 0.043, 7.404], [1.785, 3.06, 7.703], [7.221, 2.867, 6.088], [9.633, 8.048, 17.518], [9.024, 9.766, 11.149], [1.906, 1.447, 7.636], [4.942, 10.038, 12.804], [5.053, 8.656, 11.917], [5.672, 4.278, 8.791], [0.457, 9.191, 14.682], [4.923, 7.312, 12.782], [3.459, 10.0, 8.75], [3.293, 2.858, 14.092], [0.466, 3.497, 6.778], [2.461, 7.602, 8.73], [1.764, 2.639, 13.644], [6.526, 1.433, 5.687], [1.314, 8.417, 13.514], [8.234, 2.994, 7.44], [7.491, 9.856, 10.725], [9.153, 5.465, 6.71], [5.562, 5.902, 12.291], [8.217, 1.663, 14.043], [6.089, 9.77, 6.921], [6.816, 0.714, 11.279], [5.922, 0.868, 12.611], [8.081, 5.749, 9.029], [10.39, 8.922, 10.958], [1.691, 2.85, 12.004], [5.876, 3.805, 6.301], [1.409, 1.103, 14.055], [9.998, 7.344, 11.017], [5.946, 5.976, 10.725], [0.957, 3.656, 10.78], [10.291, 7.312, 8.023], [7.688, 7.738, 7.499], [4.943, 3.433, 7.612], [6.831, 0.827, 13.934], [8.811, 6.591, 7.831], [9.366, 3.856, 6.558], [3.839, 0.305, 6.256], [3.848, 8.569, 10.868], [5.399, 0.698, 6.653], [4.547, 4.724, 12.654], [9.914, 3.149, 10.853], [9.314, 5.187, 12.349], [2.832, 8.515, 13.933], [0.061, 6.164, 11.988], [8.732, 3.788, 11.752], [5.242, 8.067, 8.711], [7.446, 3.927, 10.783], [0.967, 3.648, 14.621], [3.756, 8.474, 9.282], [8.5, 3.417, 5.169], [6.584, 8.789, 8.088], [5.176, 2.258, 12.511], [0.794, 6.885, 13.235], [1.533, 9.385, 7.108], [3.312, 3.668, 7.401], [7.314, 9.8, 9.137], [5.642, 3.679, 14.839], [0.505, 9.265, 9.5], [5.182, 1.82, 7.843], [0.172, 0.284, 14.714], [8.264, 2.864, 12.982], [4.7, 3.389, 13.58], [1.046, 8.33, 8.287], [0.954, 9.233, 12.121], [8.667, 9.628, 24.342], [5.169, 0.564, 25.87], [6.952, 4.1, 20.287], [1.564, 4.223, 16.496], [1.641, 7.987, 18.333], [5.295, 5.373, 20.434], [4.801, 9.963, 18.392], [5.174, 9.39, 22.177], [10.536, 2.743, 21.828], [10.415, 5.496, 24.061], [1.663, 4.377, 24.346], [3.417, 0.24, 24.058], [3.416, 5.487, 24.052], [1.5, 5.236, 18.378], [10.417, 0.245, 24.05], [10.186, 9.457, 20.118], [1.58, 5.229, 20.417], [6.917, 6.963, 25.443], [1.665, 0.562, 25.871], [10.442, 6.658, 19.973], [5.196, 0.105, 20.429], [1.663, 3.004, 25.82], [1.821, 6.859, 21.566], [10.387, 4.057, 20.323], [5.162, 3.006, 25.824], [8.64, 5.375, 20.522], [3.415, 2.962, 23.864], [3.361, 9.435, 20.27], [6.89, 2.733, 21.72], [8.664, 5.816, 25.877], [6.569, 8.662, 11.342], [1.658, 4.167, 22.244], [1.635, 9.255, 22.289], [1.689, 1.758, 21.413], [10.416, 8.219, 23.864], [6.916, 8.217, 23.86], [6.924, 7.925, 21.739], [10.417, 6.966, 25.449], [5.166, 5.814, 25.866], [5.228, 4.118, 22.163], [10.417, 2.969, 23.863], [8.619, 4.125, 22.22], [3.417, 6.961, 25.439], [3.416, 8.213, 23.855], [10.418, 1.712, 25.444], [6.918, 0.244, 24.053], [6.917, 1.71, 25.448], [3.384, 2.781, 21.692], [8.871, 1.61, 21.675], [8.668, 0.562, 25.87], [1.666, 9.627, 24.342], [3.417, 1.71, 25.448], [10.514, 8.153, 21.656], [5.069, 6.848, 21.859], [8.666, 8.258, 25.816], [3.392, 8.125, 21.804], [5.166, 8.255, 25.814], [8.668, 3.004, 25.818], [5.166, 4.373, 24.345], [6.917, 5.492, 24.054], [8.667, 4.379, 24.348], [8.796, 6.881, 21.896], [6.884, 9.294, 20.242], [8.642, 9.389, 22.196], [1.669, 8.256, 25.815], [5.168, 9.627, 24.342], [5.005, 1.596, 21.879], [8.472, 0.05, 20.483], [1.668, 5.815, 25.872], [5.13, 2.612, 17.3], [6.911, 2.965, 23.867], [6.975, 6.571, 20.211], [5.269, 4.278, 16.744], [9.142, 0.863, 18.562], [2.459, 2.432, 17.232], [10.318, 0.666, 16.249], [8.281, 2.233, 15.539], [7.739, 3.13, 17.886], [6.451, 8.165, 15.007], [3.925, 7.071, 19.529], [10.408, 3.261, 17.308], [10.41, 6.494, 17.948], [2.385, 10.33, 17.876], [0.266, 9.811, 18.017], [5.319, 5.093, 18.313], [4.443, 9.164, 15.113], [9.01, 2.19, 17.254], [3.417, 8.484, 18.518], [3.418, 4.339, 20.323], [9.0, 5.5, 18.3], [6.776, 5.507, 16.211], [0.464, 5.928, 16.297], [3.599, 4.733, 16.287], [3.966, 1.609, 19.469], [3.995, 7.995, 16.891], [4.257, 0.568, 16.051], [3.663, 1.177, 17.675], [9.398, 0.621, 13.772], [8.943, 6.909, 14.9], [7.281, 6.607, 14.87], [6.847, 1.311, 20.22]]}, "run_times": ["melt and quench of 2 cells with the learned potential PET-MAD, 64 runs (173 atoms): 2,105 to 6,368 s each on 4 vCPUs (AMD EPYC, Intel Xeon).", "r²SCAN relaxation, 128 runs (173 atoms): 142 to 796 s each on 16 vCPUs (AMD EPYC, Intel Xeon).", "HSE06 single point, 4 runs (173 atoms): 520 to 941 s each on 16 vCPUs (AMD EPYC, Intel Xeon)."]}